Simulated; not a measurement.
{"film": "amorphous In–Ga oxide (In:Ga = 1:1)", "defect": "one added H", "method": "Plane-wave PAW DFT in VASP 6.6.1, with the potentials In_d, Ga_d_GW, Zn, O and H, at 450 eV, in a periodic amorphous cell of about 72 metal atoms, made self-consistent at the one k-point (¼, ¼, ¼). Each run begins with a rough one in PBEsol, which in a charged cell gives a BRMIX warning, as it starts from neutral atoms. Every run is a single point at a structure that r²SCAN relaxed in our DFT code, in a cell that a learned potential had quenched. A defect's structure is a minimum from a search about one site. It needn't be the lowest there, nor its charge the stable one. The cell has one defect for about 100 O, and a uniform background cancels any charge. Its O are matched to the perfect film's by the least movement, which also names any vacant site, and a distance from the defect is from the nearest of that site and its H. r²SCAN and LAK are meta-GGAs, and HSE06 is a screened hybrid. A shift is a core electron's binding energy, as XPS sees it, less its element's mean in the perfect cell. An initial-state shift has no hole, and is that of the depth of r²SCAN's 1s level, for the metals too. A shift with the hole comes from the cost in total energy of taking an electron from one atom's O 1s, In 3d, Ga 2p or Zn 2p shell and out of the cell, while the valence electrons relax, without spin, and the atoms and the other core electrons are held. That cost less the 1s level's depth is set against its mean over eight O, or two atoms of that metal, drawn at random from the perfect cell, and the difference is added to the initial-state shift. A defect's cell is aligned with the perfect one on the levels of the half of the atoms that lie furthest from the defect. The atoms described are any hydroxyl's O, the nearest metal to any H on metal and, where electrons are trapped, the nearby metal or pair of metals whose spheres gain most s electrons in r²SCAN. Beside an H, those must also match the metals that hold the electrons in our DFT code. If that leaves no O or no metal, the most changed one is added, which is that within 4 Å whose 1s level the defect moves most, up or down. In, Ga and Zn count as bonded to O within 2.65, 2.35 and 2.5 Å, and to H within 2.45, 2.2 and 2.25, and H to O within 1.3.", "film's_making": "The film is modelled by 8 cubic, periodic and stoichiometric cells of 180 atoms, with no surface and no hydrogen of their own. A learned potential cooled each from a melt, at 10 K/ps from 1,900 to 700 K, at no pressure. r²SCAN relaxed the cells to zero pressure, though a cube keeps a shear stress of about 1 GPa, and aged them: it put a vacancy (neutral, and +2) or a proton at each O, or a hydride beside each metal atom, relaxed, undid that and relaxed again, and kept any form that was over 0.04 eV lower with no O–O or metal–metal bond. A wider search can still find lower ones. A sputtered or ALD film isn't made so, and its structure may differ.", "known_errors": "An initial-state shift can have the wrong sign beside a defect: in our first 450 or so defects, r²SCAN's hole added 0.4 to 1.0 eV at a hydroxyl, and took 0.3 to 1.0 eV from a metal with trapped electrons, 0.2 ± 0.1 from a hydride's metal and 0.1 ± 0.2 from an O beside a vacancy. Beside a charged defect that was alone, with no free carriers, the shifts would be roughly 0.2 eV higher for each positive charge and lower for each negative one, which can be 100% of them, and that isn't added. The few drawn atoms leave the zero of the shifts with a hole unsure by about 0.04 eV, or 8% of a shift of 0.5 eV. In five defects' cells, a cutoff of 600 eV or four k-points moved r²SCAN's shifts by at most 0.01 eV, or 2% of their mean size. Between gases, such shifts were within about 5% of those of PySCF with all electrons, though each metal had only two or three gases. No larger cell was tried, and no second code has repeated a film.", "lab_check": "Against hydroxyls' measured O 1s shifts in eight crystalline hydroxides and oxyhydroxides, r²SCAN's were 14% (0.16 eV) off on average, mostly too small, which passes our bar of 25%. LAK's and HSE06's were 12% off. In amorphous InGaZnO₄, ZnGa₂O₄ and ZnAl₂O₄, seven separations of O 1s from a metal's line, less the same in that metal's own oxide, were 92% (0.23 eV) off in r²SCAN, which misses that bar, though the sources themselves scatter by 0.1 to 0.3 eV. The shifts of metal–metal bonds in GaSe and InSe had the right sign and were 33% too small, but are too few for a test. No shift at a vacancy or a hydride was checked.", "series": "XPS shifts: added H atoms in amorphous In–Ga oxide (In:Ga = 1:1)", "cell": {"name": "cell 5, site 99", "atoms_with_no_defect": "In36 Ga36 O108", "side_Å": 13.21, "film's_density_g/cm³": 6.02}, "charge": "+1", "hydrogen_is": "a hydroxyl", "atoms_within_4_Å_of_the_defect_or_described_below,_by_their_numbers_in_this_cell,_xyz_in_Å": "H 180: 0.00 0.00 0.00; O 150: 0.88 0.35 0.21; O 167: -2.12 -0.31 -0.01; O 99: 0.69 -2.25 -0.62; Ga 57: 2.23 -1.02 -0.41; O 77: -1.05 2.25 -0.36; In 16: -1.64 0.38 1.98; Ga 53: -2.01 1.03 -1.31; Ga 69: 1.46 0.20 2.23; O 119: -0.02 -0.89 2.61; In 14: 0.90 2.64 0.48; O 123: 0.12 1.71 2.28; O 170: -1.07 0.43 -2.75; O 94: 2.31 0.09 -1.99; Ga 70: 0.76 0.75 -3.04; O 163: 2.92 -0.51 1.30; Ga 67: 0.28 -2.63 -2.41; In 20: -2.77 -2.17 -0.85; Ga 43: 0.19 -3.61 0.54; O 176: 0.57 -1.29 -3.67; O 132: -1.59 -2.52 -2.57; O 148: 2.50 2.93 -0.89; O 143: -1.66 -3.61 0.39", "about_this_form": ["The film doesn't go back once this defect is undone, so its changes include a lasting rearrangement."], "atoms": [{"line": "O 1s of atom 150", "is": "a hydroxyl's O", "neighbours_(and_how_many_O_each_metal_has)": "Ga at 2.03 Å (5 O), Ga at 2.10 Å (5 O), In at 2.31 Å (6 O); H at 0.971 Å", "from_the_defect_Å": 0.97, "in_the_perfect_film": "Ga at 1.82 Å (4 O), Ga at 1.86 Å (4 O), In at 2.15 Å (6 O)", "moved_from_there_Å": 0.76, "initial-state_shift_in_r²SCAN_eV": 0.74, "of_which_the_change_from_the_perfect_film_eV": 0.99, "shift_with_the_hole_eV": {"r²SCAN": 1.48, "LAK": 1.59, "HSE06": 1.49}}, {"line": "In 3d of atom 14", "is": "the most changed metal within 4 Å", "neighbours": "O at 2.13, 2.15, 2.16, 2.17, 2.19 and 2.31 Å; nearest metal Ga at 2.95 Å", "from_the_defect_Å": 2.83, "in_the_perfect_film": "O at 2.09, 2.15, 2.16, 2.18, 2.20 and 2.24 Å; nearest metal Ga at 2.99 Å", "moved_from_there_Å": 0.23, "initial-state_shift_in_r²SCAN_eV": 0.28, "of_which_the_change_from_the_perfect_film_eV": 0.54, "shift_with_the_hole_eV": {"r²SCAN": 0.32, "LAK": 0.32, "HSE06": 0.35}}], "other_atoms_within_4_Å": {"columns": "the atom (and its neighbours), its distance from the defect in Å, its initial-state shift in r²SCAN, and the change in that from the perfect film, in eV", "rows": ["O 167 (In2Ga) 2.14 0.54 0.18", "O 99 (Ga3) 2.43 0.58 -0.10", "Ga 57 (5 O, was 4 O) 2.49 -0.07 -0.06", "O 77 (InGa2) 2.51 0.05 0.04", "In 16 (5 O) 2.60 0.68 0.31", "Ga 53 (4 O) 2.61 -0.02 0.08", "Ga 69 (5 O, was 4 O) 2.67 0.23 0.36", "O 119 (InGa2) 2.75 0.15 0.21", "O 123 (In3Ga, was In3) 2.85 0.40 0.93", "O 170 (Ga3) 2.98 0.12 0.01", "O 94 (InGa2) 3.05 0.24 -0.07", "Ga 70 (5 O) 3.22 -0.09 0.14", "O 163 (InGa2, was In2Ga) 3.24 -0.12 0.34", "Ga 67 (4 O) 3.58 -0.19 0.03", "In 20 (5 O) 3.62 0.46 0.04", "Ga 43 (4 O) 3.65 0.30 -0.09", "O 176 (InGa3) 3.93 -0.30 0.14", "O 132 (In2Ga2) 3.94 0.13 0.10", "O 148 (In3Ga) 3.95 0.28 0.09", "O 143 (InGa2) 4.00 0.38 0.01"]}, "initial-state_shifts_in_r²SCAN_of_the_cell's_107_O_other_than_a_hydroxyl's": {"mean_change_from_the_perfect_film_of_the_12_within_4_Å_eV": 0.16, "greatest_eV": {"here": 0.93, "at_the_same_sites_in_the_perfect_film": 0.98}, "number_over_+0.8_eV": {"here": 1, "at_the_same_sites_in_the_perfect_film": 2}}, "rough_addition_to_the_shifts_beside_the_defect_if_it_were_alone,_with_no_background_or_free_carriers,_as_a_point_charge_in_the_film's_calculated_static_permittivity_eV": 0.2, "mean_seconds_for_one_hole_on_16_vCPUs,_with_the_last_two_starting_from_r²SCAN's_orbitals": {"the start in PBEsol": 294, "r²SCAN": 480, "LAK": 658, "HSE06": 3125}, "run_times": ["r²SCAN ground state, with core levels and field gradients, in VASP, 2 runs (180 to 181 atoms): 792 to 863 s each on 16 vCPUs (AMD EPYC, Intel Xeon).", "single points with a core hole in r²SCAN, then LAK, then HSE06, in VASP, 2 runs (181 atoms): 3,958 to 5,159 s each on 16 vCPUs (AMD EPYC).", "LAK ground state, with core levels and field gradients, in VASP (181 atoms): 771 s on 16 vCPUs (Intel Xeon).", "HSE06 ground state, with core levels and field gradients, in VASP (181 atoms): 4,646 s on 16 vCPUs (AMD EPYC)."]}